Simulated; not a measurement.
{"formula": "Cu3Ni3Se8", "space_group": "R-3m", "property": "electric field gradients and quadrupole couplings", "method": {"name": "r²SCAN", "program": "our DFT code", "known_error": "In our tests on 74 crystals, none a known magnet or with a U, 83 quadrupole couplings lay typically 10% from the measured ones, but small ones can be far off, and in four salts with nearly degenerate d orbitals Fe's Mössbauer splittings were mostly 1.6 to 3 times too large."}, "notes": ["The gradients are for atoms at rest. Vzz is the tensor's principal value of largest size. A coupling is the size of eQVzz/h, for the isotope's tabulated quadrupole moment Q (Stone, IAEA, INDC(NDS)-0833, 2021). A site's number counts its element's sites in the structure's order.", "The gradient at Ni is less sure than the known error says. In our repeats of gradients over 0.3 × 10²¹ V/m² that passed our other checks, our DFT code's and VASP's sizes differed by over a quarter at 17 of 48 sites of Ni and 12 of 44 of Ir, against 4% of all others.", "The gradients are those of the magnetic state, whose order, uneven filling of the orbitals or slight distortion can give a site a gradient or an asymmetry that the structure's symmetry forbids. Where it makes a site's atoms differ, the largest is given. An NQR line leaves out the hyperfine field of that order, which would split it.", "The remaining notes are on the crystal's structure and ground state.", "Without a U, r²SCAN can turn an insulating sulfide or selenide with moments into a metal, as r²SCAN did GaV₄S₈ in our tests, though most such metals had no gap in HSE06 either.", "r²SCAN can give a metal moments that are too large, or that the real one lacks, and can choose the wrong order."], "caution": "Some of these results are doubtful; see the notes after them.", "values": {"sites": {"Cu1": {"Vzz_1e21_V_per_m2": -0.67, "asymmetry": 0.0, "Vzz_axis": "along c", "isotope": "63Cu", "quadrupole_coupling_size_MHz": 3.54, "highest_NQR_line_MHz": 1.77}, "Cu2": {"Vzz_1e21_V_per_m2": -0.76, "asymmetry": 0.0, "Vzz_axis": "along c (towards a neighbouring Se)", "isotope": "63Cu", "quadrupole_coupling_size_MHz": 4.03, "highest_NQR_line_MHz": 2.01}, "Ni": {"Vzz_1e21_V_per_m2": -1.89, "asymmetry": 0.33, "isotope": "61Ni", "quadrupole_coupling_size_MHz": 7.4, "highest_NQR_line_MHz": 3.76}, "Se1": {"Vzz_1e21_V_per_m2": null}, "Se2": {"Vzz_1e21_V_per_m2": -2.79, "asymmetry": 0.16}}}, "structure": {"cell": {"a": 7.142, "c": 17.574}, "sites": [["Cu", "3a", 0, 0, 0], ["Cu", "6c", 0, 0, 0.3759], ["Ni", "9d", 0.5, 0, 0.5], ["Se", "6c", 0, 0, 0.2397], ["Se", "18h", 0.1546, 0.8454, 0.0892]], "relaxed_in": "r²SCAN", "starting_structure": "a calculated one from the Alexandria database"}, "ground_state": {"method": "r²SCAN", "program": "our DFT code", "energy_above_hull_meV_per_atom": 26, "magnetic_order": "ferromagnetic"}, "notes_on_the_results": {"notes": ["In 10²¹ V/m², Vzz comes out as −0.39 (asymmetry 0.00) at Se1. That isn't given as a value, since it changes much with the k-points.", "At Cu2, a coarser mesh of k-points changes the gradient by 10%.", "By Löwdin's projections, Cu1's d orbitals hold 9.55 electrons, and dxy + dx²−y² − (dxz + dyz)/2 − dz² is 0.00, with z along the axis of Vzz; Cu2's d orbitals hold 9.68 electrons, and dxy + dx²−y² − (dxz + dyz)/2 − dz² is −0.01, with z along the axis of Vzz. These counts move charge from anions to cations, so they compare only between sites with like neighbours, and to about 0.03 electron. A positive imbalance makes Vzz more positive, but uneven p orbitals, which aren't counted, often outweigh it.", "At Ni and Se2, a coarser mesh of k-points may change the gradient by up to a quarter, or by 0.04 × 10²¹ V/m² where it is small."]}, "run_times": {"this_property": ["Our DFT code, r²SCAN single point with electric field gradients, 2 runs (14 atoms, spin-polarised): 40 s (7×7×7 k-mesh) and 2.0 min (9×9×9 k-mesh) on 16 vCPUs.", "Our DFT code, r²SCAN single point (14 atoms, 7×7×7 k-mesh, spin-polarised): 74 s on 16 vCPUs (Intel Xeon).", "Together these used 63 vCPU-minutes."]}}